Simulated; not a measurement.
{"material": "P6₃/mmc Re(0001) on Fm-3m ZrN(100)", "family": "joints between two conductors", "design": {"substrate": "ZrN", "film": "Re", "fit": 1}, "method": "One abrupt interface between two stoichiometric slabs in vacuum, at 0 K, with the film strained to the substrate. Indices are on the axes of each space group's standard setting. Each crystal was relaxed beforehand in r²SCAN+rVV10 in VASP. The learned potential PET-MAD ranked its faces and endings, and with D3 chose the arrangement, and but for magnetic metals and some other magnets set the film's thinning and inner displacements and each slab's far face, which DFT holds as they are. r²SCAN+rVV10 in our DFT code (PAW, 480 eV, dipole correction) relaxed up to 6 Å on each side of the interface, and the same atoms of each slab alone, for up to three pairs of endings. The values are those of the pair with the highest work of separation less the cost of its two cuts, which is the potential's less what the bare slabs gain in DFT.", "check_against_measurements": {"summary": "The works were compared with published values for 30 pairs. The 6 pairs of solid elements, whose values rest on estimated surface energies, were 0.27 J/m² off (root mean square), but the 24 of a metal on a carbide, nitride or boride, mostly measured as liquid drops and then raised by 28% (the median by which the solid metals' calculated surface energies exceed their liquids' measured surface tensions), were 1.3 J/m² too high on average, and their differences hardly beat predicting none (1.15 against 1.26 J/m²). The work functions of 41 faces, nearly all of elements, were 0.31 eV off, and 0.11 eV too low on average. Works between other compounds, and the distance, are unchecked. About a fifth of the library was added after this comparison: most of its magnets, ordered alloys and semimetals, every crystal of over 24 atoms, and those with Pr, Nd or a noble gas.", "properties": {"work of separation": {"bar": "missed, with an error in a change of 1.18 J/m², against a bar of 0.45 and 1.44 for predicting no change", "least_change_taken_as_resolved": "1.45 J/m²"}, "contact potential": {"bar": "missed, with an error in a change of 0.41 eV, against a bar of 0.30 and 0.82 for predicting no change", "least_change_taken_as_resolved": "0.45 eV"}}}, "warnings": ["Nothing tests how far the two crystals would react in time, or whether this interface could be grown. Other faces, endings or oxygen contents can give very different values."], "substrate": {"formula": "ZrN", "space_group": "Fm-3m", "lattice_lengths_A": [4.58, 4.58, 4.58], "face": "(100)", "cells_in_the_ending": 1, "outer_planes_before_relaxing": "ZrN, ZrN at 2.3 Å", "on_the_relaxed_bare_face": "each element's outermost atom lies at a depth of 0.0 Å for N and 0.2 Å for Zr", "bare_work_function_eV": 2.14}, "film": {"formula": "Re", "space_group": "P6_3/mmc", "lattice_lengths_A": [2.751, 2.751, 4.448], "face": "(0001)", "cells_in_the_ending": 1, "outer_planes_before_relaxing": "Re, Re at 2.2 Å", "note": "The lattice lengths are the unstrained crystal's, and the bare levels the strained film's.", "bare_work_function_eV": 5.18}, "fit": "5 cells of Re(0001) on 3 of ZrN(100), with [1-100] along [001], in 31.5 Å² and 66 atoms; the film is strained by −0.1% and −3.9% in the plane and +1.1% along its normal", "values": {"work_of_separation_J_per_m2": 3.05, "shortest_distance_across_A": 2.16, "contact_potential_eV": 3.04}, "standard_errors": {}, "definitions": {"work_of_separation_J_per_m2": "The energy to part the interface into two relaxed slabs, with the film still strained.", "shortest_distance_across_A": "The shortest distance between an atom of the substrate and one of the film.", "contact_potential_eV": "The film's work function less the substrate's, on the bare faces that join."}, "search": ["the learned potential PET-MAD, with D3's dispersion, relaxed 32 placings, and has a work of separation of 3.19 J/m² for this one", "ZrN ends, before relaxing and in one cell of its face, in ZrN, ZrN at 2.3 Å", "Re ends, before relaxing and in one cell of its face, in Re, Re at 2.2 Å"], "other_endings": [], "bonding": "shortest distance across 2.16 Å (Re–N, the film's atom first); contacts within 1.17 times their covalent radii and 0.7 Å of both atoms' shortest: Re–N 6.4 per nm² at 2.16–2.17 Å, Re–Zr 9.5 per nm² at 2.76–2.88 Å", "structure": {"cell_A": [[3.239, 3.239, 0.0], [-6.477, 3.239, 0.0], [0.0, 0.0, 38.4]], "symbols": "Zr N Zr N Zr N Zr N Zr N Zr N Zr N Zr N Zr N Zr N Zr N Zr N Zr N Zr N Zr N Zr N Zr N Zr N Re Re Re Re Re Re Re Re Re Re Re Re Re Re Re Re Re Re Re Re Re Re Re Re Re Re Re Re Re Re", "substrate_atoms": 36, "positions_from_the_learned_potential_A": [[-1.62, 4.86, 6.75], [-6.47, 3.24, 6.55], [-3.24, 3.24, 8.94], [-1.62, 4.86, 8.9], [-1.62, 4.86, 11.21], [-0.0, 3.24, 11.21], [-3.24, 3.24, 13.5], [-1.62, 4.86, 13.5], [-1.62, 4.86, 15.77], [-3.24, 3.24, 15.86], [-3.24, 3.23, 18.28], [-1.63, 4.85, 17.93], [-4.86, 4.86, 6.75], [0.0, 3.24, 6.55], [-3.24, 6.48, 8.94], [-4.86, 4.86, 8.9], [1.62, 1.62, 11.21], [-3.24, 3.24, 11.21], [0.0, 0.0, 13.5], [-4.86, 4.86, 13.5], [-4.85, 4.85, 15.78], [0.0, 0.0, 15.84], [-6.47, 3.24, 18.15], [1.62, 1.63, 18.08], [-1.62, 1.62, 6.75], [-3.23, 3.24, 6.55], [-0.0, 3.24, 8.94], [-1.62, 1.62, 8.9], [-1.62, 1.62, 11.21], [-3.24, 6.48, 11.21], [-0.0, 3.24, 13.5], [-1.62, 1.62, 13.5], [-1.62, 1.63, 15.78], [0.0, 3.24, 15.84], [0.0, 3.25, 18.15], [-1.61, 1.62, 18.08], [0.9, 3.49, 31.85], [-0.6, 3.94, 29.68], [0.9, 3.5, 27.41], [-0.57, 3.93, 25.17], [0.95, 3.51, 22.73], [-0.66, 3.93, 20.79], [-4.29, 2.19, 31.85], [-2.54, 5.88, 29.68], [-4.28, 2.2, 27.41], [-2.55, 5.91, 25.17], [-4.3, 2.17, 23.03], [-2.55, 5.82, 20.79], [-1.69, 2.84, 31.85], [-3.19, 3.29, 29.68], [-1.69, 2.85, 27.41], [-3.17, 3.3, 25.18], [-1.65, 2.81, 23.0], [-3.23, 3.24, 20.99], [0.25, 0.9, 31.85], [-1.25, 1.35, 29.68], [0.26, 0.9, 27.41], [-1.25, 1.32, 25.16], [0.27, 0.96, 22.73], [-1.41, 1.46, 20.26], [-3.64, 4.79, 31.85], [1.34, 1.99, 29.68], [-3.63, 4.79, 27.41], [1.32, 2.0, 25.16], [-3.67, 4.83, 23.0], [1.46, 1.82, 20.26]], "relaxed_positions_A": [[-1.62, 4.86, 6.75], [-6.47, 3.24, 6.55], [-3.24, 3.24, 8.94], [-1.62, 4.86, 8.9], [-1.62, 4.86, 11.21], [0.0, 3.24, 11.21], [-3.24, 3.24, 13.5], [-1.62, 4.86, 13.5], [-1.62, 4.86, 15.77], [-3.24, 3.24, 15.87], [-3.25, 3.23, 18.23], [-1.63, 4.86, 17.96], [-4.86, 4.86, 6.75], [0.0, 3.24, 6.55], [-3.24, 6.48, 8.94], [-4.86, 4.86, 8.9], [1.62, 1.62, 11.21], [-3.24, 3.24, 11.21], [0.0, 0.0, 13.5], [-4.86, 4.86, 13.5], [-4.85, 4.86, 15.8], [0.0, 0.0, 15.84], [-6.46, 3.23, 18.14], [1.61, 1.64, 18.06], [-1.62, 1.62, 6.75], [-3.23, 3.24, 6.55], [-0.0, 3.24, 8.94], [-1.62, 1.62, 8.9], [-1.62, 1.62, 11.21], [-3.24, 6.48, 11.21], [0.0, 3.24, 13.5], [-1.62, 1.62, 13.5], [-1.62, 1.63, 15.8], [-0.0, 3.24, 15.84], [-0.01, 3.26, 18.14], [-1.6, 1.61, 18.06], [0.89, 3.48, 31.9], [-0.6, 3.92, 29.73], [0.9, 3.48, 27.46], [-0.57, 3.93, 25.22], [0.96, 3.51, 22.81], [-0.6, 3.93, 20.87], [-4.29, 2.18, 31.9], [-2.55, 5.87, 29.73], [-4.28, 2.19, 27.46], [-2.54, 5.9, 25.22], [-4.31, 2.18, 23.06], [-2.54, 5.86, 20.87], [-1.7, 2.83, 31.9], [-3.19, 3.28, 29.73], [-1.69, 2.83, 27.46], [-3.17, 3.31, 25.25], [-1.67, 2.78, 23.02], [-3.2, 3.27, 20.98], [0.24, 0.89, 31.9], [-1.25, 1.33, 29.73], [0.25, 0.89, 27.46], [-1.25, 1.34, 25.27], [0.26, 0.97, 22.78], [-1.42, 1.5, 20.2], [-3.64, 4.77, 31.9], [1.34, 1.98, 29.73], [-3.64, 4.78, 27.46], [1.33, 1.99, 25.28], [-3.7, 4.82, 23.0], [1.49, 1.83, 20.22]], "largest_force_eV_per_A": 0.04}, "run_times": ["structure search with the learned potential PET-MAD and D3 (66 atoms): 154 s on 16 vCPUs (AMD EPYC).", "r²SCAN+rVV10 relaxation of a slab in our DFT code, 3 runs (30 to 66 atoms): 35 to 297 s each on 16 vCPUs (AMD EPYC, Intel Xeon).", "r²SCAN+rVV10 single point of a slab in our DFT code, 3 runs (30 to 66 atoms): 43 to 202 s each on 16 vCPUs (AMD EPYC, Intel Xeon)."]}